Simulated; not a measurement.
{"formula": "Ti6FeRu5", "space_group": "Immm", "property": "orbital make-up of the electronic states", "method": {"name": "r²SCAN, with Löwdin's projections of the states", "program": "our DFT code", "known_error": "In our tests on 61 crystals, our DFT code and VASP agreed within 0.05 eV on a centre and 1 point on a share nine times in ten, but another choice of orbitals often changes a share by 10 to 60% of itself, and typically moves a centre by 0.1 eV, or by 0.3 for an early metal's d and 0.7 for a metal's p."}, "notes": ["Our DFT code projects the states on free atoms' orbitals, made orthogonal by Löwdin's method, and our own script averages over energy, so counts and shares are approximate.", "A shell's centre is the mean energy of the middle 80% of its filled states, over all its element's atoms, and its marks are the means around their 10% and 90% points. Its count includes its share of the bonds, so a formally empty shell has one too.", "Energies are from the Fermi level, and states are counted down to −12 eV, or −17 for Ti 3d. A shell may have gaps between its marks, so its centre is a mean and needn't be a level. Weight in a distant band can pull a mark far out, and the centre too.", "Densities of states are of both spins, and are converged to about 5%, except beside narrow peaks and in dips. Those at the Fermi level are averaged over about 0.1 eV, so beside a steep edge they take in its tail.", "The rest of the states lies in shells that aren't named, such as most elements' outer s, or in no orbital, as between the atoms. Most metals' empty p shells aren't projected on, so their neighbours' counts and shares take in part of that weight.", "The remaining notes are on the crystal's structure and ground state.", "r²SCAN puts the magnetic metals Cr, Fe and Co too low in energy beside many of their compounds, so one that has been made can seem unstable, most of all where that element is among its competing phases."], "structure": {"cell": {"a": 4.31, "b": 6.1, "c": 12.926}, "sites": [["Ti", "4g", 0, 0.2461, 0], ["Ti", "8l", 0, 0.2521, 0.3351], ["Fe", "2b", 0, 0.5, 0.5], ["Ru", "2c", 0.5, 0.5, 0], ["Ru", "4i", 0, 0, 0.1655], ["Ru", "4j", 0.5, 0, 0.3332]], "relaxed_in": "r²SCAN", "starting_structure": "a calculated one from the Alexandria database"}, "values": {"filled_shells": {"Ti 3d": {"electrons_per_atom": 2.8, "centre_eV": -2.72, "lower_mark_eV": -4.5, "upper_mark_eV": -1.0}, "Fe 3d": {"electrons_per_atom": 7.0, "centre_eV": -1.92, "lower_mark_eV": -3.4, "upper_mark_eV": -1.1}, "Ru 4d": {"electrons_per_atom": 7.4, "centre_eV": -3.11, "lower_mark_eV": -4.6, "upper_mark_eV": -1.6}}, "states_at_the_fermi_level_per_eV_per_atom": 0.22, "mean_states_per_eV_per_atom_in_ranges_from_the_fermi_level": {"−1.5 to 0 eV": 0.57, "−0.3 to 0 eV": 0.21, "0 to 0.3 eV": 0.26, "0 to 1.5 eV": 1.32}, "shares_at_the_fermi_level_percent": {"Ti 3d": 52, "Ru 4d": 20, "Fe 3d": 8, "the rest": 21}, "states_at_the_fermi_level_per_eV_per_atom_of_its_element": {"Ti 3d": 0.23, "Fe 3d": 0.2, "Ru 4d": 0.1}}, "ground_state": {"method": "r²SCAN", "program": "our DFT code", "energy_above_hull_meV_per_atom": 9, "magnetic_order": "none"}, "notes_on_the_results": {"notes": ["Within 1.5 eV of the Fermi level the density of states, per eV and atom and averaged over about 0.1 eV, is highest (2.36) at +1.15 eV. Within 1.5 eV of the Fermi level it is lowest (0.17) at −0.05 eV."]}, "run_times": {"this_property": ["Our DFT code, r²SCAN single point with density of states (12 atoms, 9×9×9 k-mesh, 16×16×16 k-mesh for the density of states): 65 s on 16 vCPUs (AMD EPYC)."]}}